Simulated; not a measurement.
{"material": "amorphous SiO₂/largely crystalline HfO₂ with an oxide layer of 75% W and 25% Y", "family": "dipole layers between amorphous silica and largely crystalline hafnia", "design": {"dopant": "Y", "codopant": "W", "share": 75}, "added_cations_1e14_per_cm2": {"W": 5.44, "Y": 1.81}, "method": "Learned potentials made this structure. NEP89 quenched the two films, and PET-MAD relaxed them, and then, with every mass set to 25 u, melted the middle of the stack at 5000 K, held it at 3200 K for 4.5 ps, cooled it to 1400 K in 9 ps and then to 100 K, and relaxed it. r²SCAN at 500 eV (PAW, Γ point, dipole correction) then relaxed it for up to 12 steps, towards 0.12 eV/Å. Atoms tagged 0 stayed where the potentials put them, and those tagged 2 moved as one body. The undoped stacks' and crystalline oxides' values were calculated beforehand in the DFT code, with the same PAW files. A threshold shift is the vacuum step of a blank, which is the same stack with a layer of HfO₂, less this stack's.", "check_against_measurements": "This method missed its check: for six elements, differences between mean shifts were 0.32 V off, where 0.25 was allowed and predicting no change gives 0.44. That supports a large change's direction, and not its size. The other quantities are unchecked. No measured shift was compared for W. Measured with Y alone, in other stacks: −0.14 V for 0.1 nm of its oxide, and −0.22 V for 0.7 nm (Zheng et al., IEEE Transactions on Electron Devices, 2022).", "limits": "There is no silicon channel, gate metal or fixed charge, and the layer was put at the interface by hand. The potentials have no explicit long-range electrostatics. PET-MAD's energies favour large dipoles more than r²SCAN's do, so it probably exaggerates differences between layers. The slab's free faces can set its gap. The melt's height is fixed by an assumed volume for each oxide, which the added thickness mostly repeats.", "note": "This is one small glass. Its step scatters from glass to glass by 0.6 to 1.2 V, depending on the layer, so only the mean of many is a prediction. A state's shares are as the DFT code divides it among the atoms, and another division would give other shares.", "zero_of_the_shifts": "The blank only adds HfO₂ to HfO₂, which should shift nothing, yet its vacuum step lies 0.26 ± 0.05 V from that of the stack with no layer, for an unknown cause. So the zero of these shifts is unsure by about that much, and those from the blank were mostly more negative than the measured ones. This layer's mean shift is negative from the blank and positive from the stack with no layer, so the calculation doesn't show which way it moves a threshold.", "threshold_shift_of_all_cells_V": {"mean": -0.235, "standard_error": 0.076, "cells": 127, "mean_from_the_stack_with_no_layer": 0.027}, "r2SCAN": {"vacuum_step_hafnia_less_silica_eV": -0.393, "slab_gap_eV": 2.986, "highest_filled_state_shares": {"O": 0.95, "Si": 0.0, "Hf": 0.05, "Y": 0.0, "W": 0.0}, "lowest_empty_state_shares": {"O": 0.33, "Si": 0.0, "Hf": 0.03, "Y": 0.0, "W": 0.64}, "threshold_shift_V": -0.558, "largest_force_left_eV_per_angstrom": 0.556, "dopants": {"W": {"effective_coordination_number": 4.02, "oxygen_bond_angstrom": 1.799, "share_of_its_oxygens_on_Si": 0.04, "share_of_its_oxygens_on_Hf": 0.46}, "Y": {"effective_coordination_number": 4.85, "oxygen_bond_angstrom": 2.237, "share_of_its_oxygens_on_Si": 0.1, "share_of_its_oxygens_on_Hf": 0.3}}, "Si_O_Si_bridges": 47, "oxygens_on_one_Si": 2, "O_O_bonds": 0}, "structure_from_the_learned_potentials": {"cell_angstrom": [10.5, 10.5, 30.0], "elements": "O O O O Si O O Si O O O Si O O Si O O Si O O O O O O O O O O Si O Si O Si O O Si O Si O O O O Si O Si O O Si O O Si Si Si O O Si O O O O O Si Si O Si Si O Si Si Si O O O O O O O O O O Hf Hf Hf Hf Hf O Hf O O Hf Hf O O O O O O O O Hf O O O Hf Hf O Hf O O Hf Hf O Hf O O Hf O O O O O O Hf O O Hf Hf Hf O O Hf Hf Hf O Hf O O O O O O O O O Y W O O O O Y O W O W O W O O O W O O O O O O O W O O O O", "tags": "01000010101100001000110010110110011101110110101010101000111111100011011021212121222121112212122222112212122111122221211112211211211122221111122111111111111111111111111111111", "positions_angstrom": [[1.927, 1.31, 7.429], [8.285, 8.54, 11.869], [3.949, 4.829, 5.657], [0.362, 1.265, 5.308], [1.901, 1.433, 5.796], [4.692, 8.739, 5.173], [6.255, 5.063, 9.995], [2.369, 4.428, 5.787], [1.076, 1.539, 12.088], [0.579, 6.617, 7.231], [1.428, 6.27, 11.519], [5.579, 5.488, 11.403], [9.398, 4.539, 7.008], [5.057, 4.369, 7.858], [8.849, 8.543, 5.853], [2.846, 0.21, 5.281], [0.861, 9.462, 11.728], [0.757, 1.27, 8.545], [10.086, 7.746, 5.132], [2.122, 8.178, 5.652], [9.244, 0.531, 11.25], [9.319, 6.018, 11.651], [7.41, 8.107, 5.22], [7.438, 3.297, 8.234], [5.264, 2.713, 9.826], [5.612, 6.641, 6.467], [4.912, 7.885, 9.288], [2.488, 8.219, 10.081], [5.364, 5.053, 6.427], [0.325, 3.956, 11.62], [4.389, 2.835, 11.197], [6.166, 9.104, 7.291], [8.04, 3.655, 6.757], [2.831, 3.23, 11.036], [0.075, 5.224, 9.347], [8.843, 8.263, 9.0], [9.86, 1.13, 7.74], [0.062, 0.308, 12.146], [4.418, 1.309, 11.751], [0.775, 2.476, 9.579], [2.357, 2.89, 5.234], [8.092, 9.63, 9.464], [8.083, 6.982, 11.356], [6.804, 4.389, 5.946], [1.271, 2.794, 11.088], [1.598, 4.3, 7.243], [4.435, 9.132, 11.588], [5.981, 8.136, 5.984], [6.669, 0.103, 11.515], [1.528, 5.65, 5.033], [5.127, 0.017, 11.065], [9.491, 1.085, 6.153], [6.072, 3.822, 8.972], [8.904, 10.156, 5.702], [3.611, 9.394, 7.479], [0.962, 7.053, 5.714], [6.753, 6.372, 12.081], [10.349, 8.181, 9.621], [7.996, 7.084, 9.723], [1.124, 10.418, 9.363], [5.046, 4.08, 12.061], [8.051, 9.956, 11.051], [3.975, 7.902, 10.612], [8.875, 8.168, 7.427], [4.966, 9.235, 8.37], [0.256, 5.11, 7.746], [4.234, 6.477, 11.393], [0.184, 5.447, 10.974], [3.306, 9.262, 5.88], [1.103, 9.03, 10.176], [5.05, 10.464, 9.43], [8.444, 2.309, 5.933], [2.621, 6.557, 24.905], [0.727, 7.346, 16.687], [2.616, 1.308, 24.908], [8.745, 5.997, 15.273], [6.118, 8.997, 24.964], [9.752, 0.2, 21.318], [4.366, 1.347, 22.954], [2.664, 5.455, 21.301], [9.619, 5.186, 23.434], [4.369, 2.6, 24.538], [0.87, 7.849, 24.536], [9.628, 4.278, 19.42], [7.867, 7.85, 24.535], [2.65, 7.956, 21.039], [0.868, 6.905, 20.849], [6.102, 0.238, 21.315], [7.868, 1.35, 22.953], [0.869, 2.599, 24.536], [0.88, 1.642, 20.927], [2.619, 8.998, 24.967], [0.987, 0.432, 19.225], [0.87, 4.071, 23.148], [0.865, 1.349, 22.952], [2.619, 3.749, 24.965], [9.617, 6.554, 24.906], [7.866, 6.6, 22.951], [6.142, 5.456, 21.048], [2.731, 9.433, 19.626], [6.117, 6.556, 24.906], [9.619, 3.745, 24.959], [3.53, 7.048, 17.098], [2.621, 10.436, 23.439], [9.624, 9.528, 19.686], [6.118, 1.307, 24.908], [6.118, 5.186, 23.435], [7.786, 3.52, 19.723], [9.58, 5.433, 21.249], [7.919, 6.84, 20.758], [4.293, 1.62, 20.85], [7.868, 9.323, 23.148], [6.119, 10.436, 23.438], [9.619, 8.994, 24.959], [6.119, 3.748, 24.962], [7.785, 1.872, 20.945], [4.366, 6.597, 22.949], [1.028, 9.697, 15.634], [6.234, 7.994, 20.993], [2.51, 2.795, 21.096], [0.894, 2.907, 19.004], [4.368, 4.071, 23.148], [4.368, 7.848, 24.536], [6.471, 10.046, 17.611], [5.678, 4.826, 17.224], [7.869, 2.6, 24.536], [6.088, 9.545, 19.607], [5.884, 4.049, 19.322], [4.369, 9.321, 23.149], [0.899, 5.51, 19.403], [2.578, 4.255, 19.609], [4.449, 6.845, 20.794], [9.62, 10.436, 23.436], [0.872, 9.322, 23.149], [2.619, 5.186, 23.436], [7.868, 4.072, 23.147], [2.557, 0.197, 21.292], [8.287, 5.849, 19.004], [5.949, 2.76, 21.044], [9.593, 7.996, 21.105], [2.88, 8.043, 14.743], [9.619, 1.304, 24.908], [0.868, 6.597, 22.951], [0.82, 8.402, 19.324], [2.192, 6.306, 13.48], [10.152, 9.081, 14.693], [9.888, 0.031, 13.611], [4.225, 5.523, 19.238], [6.409, 2.335, 17.92], [7.905, 0.498, 19.5], [8.995, 6.983, 17.283], [0.987, 1.828, 16.308], [4.026, 5.309, 16.738], [9.57, 10.496, 17.637], [9.89, 4.639, 15.427], [8.792, 8.658, 15.724], [2.242, 8.252, 16.4], [2.757, 9.546, 17.5], [0.254, 7.693, 13.833], [4.181, 2.983, 19.287], [7.502, 1.029, 17.406], [9.716, 2.752, 20.942], [4.44, 8.29, 19.319], [4.36, 0.25, 19.42], [9.98, 4.802, 17.262], [8.031, 8.374, 19.1], [9.16, 3.223, 14.82], [7.665, 1.111, 15.71], [0.194, 1.524, 17.783], [3.849, 5.314, 14.979], [0.938, 4.97, 14.545], [9.126, 2.446, 17.844], [2.751, 4.275, 17.374]]}, "structure_after_r2SCAN": {"cell_angstrom": [10.5, 10.5, 30.0], "elements": "O O O O Si O O Si O O O Si O O Si O O Si O O O O O O O O O O Si O Si O Si O O Si O Si O O O O Si O Si O O Si O O Si Si Si O O Si O O O O O Si Si O Si Si O Si Si Si O O O O O O O O O O Hf Hf Hf Hf Hf O Hf O O Hf Hf O O O O O O O O Hf O O O Hf Hf O Hf O O Hf Hf O Hf O O Hf O O O O O O Hf O O Hf Hf Hf O O Hf Hf Hf O Hf O O O O O O O O O Y W O O O O Y O W O W O W O O O W O O O O O O O W O O O O", "tags": "01000010101100001000110010110110011101110110101010101000111111100011011021212121222121112212122222112212122111122221211112211211211122221111122111111111111111111111111111111", "positions_angstrom": [[1.927, 1.31, 7.429], [8.345, 8.424, 11.968], [3.949, 4.829, 5.657], [0.362, 1.265, 5.308], [1.901, 1.433, 5.796], [4.692, 8.739, 5.173], [6.306, 5.043, 9.978], [2.369, 4.428, 5.787], [1.196, 1.399, 12.134], [0.579, 6.617, 7.231], [1.573, 6.093, 11.431], [5.661, 5.457, 11.39], [9.398, 4.539, 7.008], [5.057, 4.369, 7.858], [8.849, 8.543, 5.853], [2.846, 0.21, 5.281], [0.941, 9.322, 11.655], [0.757, 1.27, 8.545], [10.086, 7.746, 5.132], [2.122, 8.178, 5.652], [9.311, 0.382, 11.8], [9.425, 5.973, 11.629], [7.41, 8.107, 5.22], [7.438, 3.297, 8.234], [5.265, 2.718, 9.829], [5.612, 6.641, 6.467], [4.973, 7.876, 9.267], [2.562, 8.183, 10.01], [5.364, 5.053, 6.427], [0.354, 3.858, 11.669], [4.42, 2.802, 11.217], [6.166, 9.104, 7.291], [8.04, 3.655, 6.757], [2.852, 3.158, 11.094], [0.082, 5.131, 9.344], [8.938, 8.263, 9.02], [9.86, 1.13, 7.74], [0.286, 0.097, 12.397], [4.531, 1.286, 11.767], [0.796, 2.406, 9.643], [2.357, 2.89, 5.234], [8.391, 9.672, 9.629], [8.172, 6.917, 11.37], [6.804, 4.389, 5.946], [1.298, 2.674, 11.165], [1.598, 4.3, 7.243], [4.473, 9.107, 11.575], [5.981, 8.136, 5.984], [6.746, 0.004, 11.521], [1.528, 5.65, 5.033], [5.206, -0.02, 11.076], [9.491, 1.085, 6.153], [6.075, 3.811, 8.963], [8.904, 10.156, 5.702], [3.611, 9.394, 7.479], [0.962, 7.053, 5.714], [6.853, 6.274, 12.092], [10.463, 8.057, 9.535], [8.043, 7.113, 9.744], [1.11, 10.369, 9.3], [5.031, 4.097, 12.063], [8.19, 9.876, 11.239], [4.031, 7.888, 10.583], [8.875, 8.168, 7.427], [4.966, 9.235, 8.37], [0.256, 5.11, 7.746], [4.334, 6.472, 11.371], [0.265, 5.342, 10.969], [3.306, 9.262, 5.88], [1.16, 8.976, 10.101], [5.091, 10.454, 9.436], [8.444, 2.309, 5.933], [4.023, 5.613, 25.16], [1.695, 6.502, 17.046], [4.019, 0.364, 25.162], [9.819, 5.028, 15.474], [7.521, 8.053, 25.218], [11.13, -0.728, 21.565], [5.768, 0.403, 23.208], [4.048, 4.529, 21.561], [11.021, 4.242, 23.688], [5.771, 1.656, 24.792], [2.272, 6.905, 24.79], [11.024, 3.364, 19.658], [9.27, 6.906, 24.79], [4.055, 7.04, 21.274], [2.266, 5.964, 21.104], [7.506, -0.703, 21.554], [9.27, 0.406, 23.207], [2.271, 1.655, 24.791], [2.288, 0.705, 21.19], [4.021, 8.054, 25.222], [2.355, -0.491, 19.491], [2.272, 3.127, 23.402], [2.267, 0.404, 23.206], [4.021, 2.805, 25.22], [11.02, 5.61, 25.16], [9.268, 5.655, 23.205], [7.528, 4.529, 21.304], [4.116, 8.503, 19.825], [7.519, 5.612, 25.16], [11.021, 2.801, 25.213], [4.544, 6.131, 17.297], [4.023, 9.492, 23.693], [11.02, 8.581, 19.944], [7.521, 0.363, 25.162], [7.521, 4.242, 23.689], [9.192, 2.592, 19.993], [10.975, 4.506, 21.498], [9.302, 5.921, 21.035], [5.708, 0.696, 21.104], [9.27, 8.379, 23.402], [7.521, 9.492, 23.692], [11.022, 8.05, 25.213], [7.522, 2.804, 25.217], [9.207, 0.95, 21.213], [5.769, 5.653, 23.203], [2.003, 8.81, 15.814], [7.606, 7.066, 21.25], [3.914, 1.857, 21.344], [2.307, 1.981, 19.233], [5.771, 3.126, 23.403], [5.77, 6.904, 24.79], [7.833, 9.174, 17.883], [7.179, 4.145, 17.651], [9.271, 1.656, 24.791], [7.459, 8.619, 19.858], [7.316, 3.182, 19.616], [5.771, 8.377, 23.403], [2.294, 4.566, 19.66], [3.978, 3.319, 19.866], [5.817, 5.941, 21.052], [11.022, 9.492, 23.69], [2.275, 8.378, 23.404], [4.021, 4.241, 23.69], [9.27, 3.128, 23.401], [3.956, -0.75, 21.529], [9.659, 4.923, 19.284], [7.374, 1.816, 21.327], [10.967, 7.068, 21.36], [3.654, 7.042, 14.89], [11.021, 0.36, 25.163], [2.27, 5.653, 23.206], [2.219, 7.476, 19.631], [2.608, 5.9, 13.282], [10.972, 8.604, 14.968], [10.712, -0.386, 13.917], [5.565, 4.652, 19.495], [7.8, 1.475, 18.103], [9.308, -0.392, 19.728], [9.98, 6.065, 17.472], [2.4, 0.883, 16.578], [5.459, 4.488, 17.128], [10.976, 9.562, 17.907], [11.108, 3.814, 15.609], [9.767, 7.82, 15.989], [3.234, 7.286, 16.625], [3.846, 8.609, 17.661], [0.941, 7.33, 13.861], [5.629, 2.099, 19.59], [8.892, 0.142, 17.712], [11.136, 1.836, 21.178], [5.828, 7.368, 19.525], [5.736, -0.661, 19.645], [11.294, 3.938, 17.428], [9.376, 7.463, 19.358], [10.533, 2.318, 15.038], [9.191, 0.095, 16.017], [1.583, 0.599, 18.041], [5.474, 4.352, 15.416], [2.013, 4.352, 14.562], [10.523, 1.541, 18.088], [4.246, 3.312, 17.656]]}, "run_times": ["melt and quench of 2 cells with the learned potential PET-MAD, 64 runs (173 atoms): 2,105 to 6,368 s each on 4 vCPUs (AMD EPYC, Intel Xeon).", "r²SCAN relaxation, 128 runs (173 atoms): 142 to 796 s each on 16 vCPUs (AMD EPYC, Intel Xeon).", "HSE06 single point, 4 runs (173 atoms): 520 to 941 s each on 16 vCPUs (AMD EPYC, Intel Xeon)."]}